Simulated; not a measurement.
{"formula": "InAl3As4", "space_group": "P-43m", "property": "a dopant's or impurity's charge states, levels and formation energy", "of": {"defect": "Si on As's site"}, "series": ["Guests on As's site in InAl3As4 (P-43m)", "Si on As's site in different crystals"], "results": {"r²SCAN": {"method": {"name": "r²SCAN supercell at one k-point, searched from several starting structures in PBEsol, corrected for its size, and set against HSE06's band edges", "program": "VASP 6.6.1 for the supercells and the alignment of the band edges, and our DFT code for the host's permittivities, gap in HSE06 and competing phases, with our own scripts for the search, the relaxations and the size correction", "known_error": "As it's run here, 23 levels of single acceptors were 0.20 eV from measured ones on average, or 48% of their mean depth, and mostly too deep. It gave no value for 1 more, which may be the harder ones. The tests of the method as it's run here weren't blind: the calculation, and our rules for which values count, were refined after results on those cases had been seen, though nothing was fitted to them. With earlier builds and no larger supercell, a blind test missed our pass mark on 15 acceptors, whose depths were 0.20 eV from measured ones on average (75% of the mean depth), and mostly too large. Localised holes have come out as much as 0.8 eV too deep, which for Zn in Ga₂O₃ was 108% of the measured depth. Formation energies were checked only for 8 interstitial 3d metals in Si, and were 0.43 eV (16%) from measured ones on average, and mostly too low.", "formation_energies": "They are VASP's, all shifted by under 0.01 eV, which is our DFT code's difference from it on single points at a charge of −1, each with its own elements. That is because VASP's PAW files here are lighter."}, "values": {"host_band_gap_in_HSE06_eV": 2.15, "stable_charges": [0, -1], "further_charges_may_be_stable": true, "transition_levels": [{"charges": "0/-1", "above_valence_band_eV": null, "below_conduction_band_eV": null}], "formation_energy_with_fermi_level_at_valence_band_top_eV": {"+1": 1.99, "0": null, "-1": 2.04}, "formation_energy_with_fermi_level_in_mid_gap_eV": 0.96, "growth_for_these_energies": {"favours_the_defect": "most", "chemical_potentials_from_elements_at_0_K_eV": {"Si": 0.0, "As": -0.78}, "in_equilibrium_with": ["the phases into which the crystal would decompose, in its place", "elemental In", "elemental Si", "solid InAs from the Materials Project"]}, "unpaired_electrons": {"0": 1, "-1": 0}}, "bader_charges": {"method": "Bader's partition of r²SCAN's density in our DFT code, on VASP's structures and spins, in units of e. They are usually much smaller than formal charges.", "by_the_cell's_charge": {"−1": {"guest": -1.88, "atom_that_it_replaces": -1.78, "nearest_neighbours": [{"element": "In", "count": 1, "mean_charge": 0.65, "in_the_perfect_crystal": 0.83}, {"element": "Al", "count": 3, "mean_charge": 2.04, "in_the_perfect_crystal": 2.09}]}}}, "second_code": {"method": "Our DFT code repeated the stable states in r²SCAN as single points on VASP's structures and spins, with its own PAW files and its own energies of the elements. It then searched each for a lower electronic state, with the spin free and the atoms held. The structures, the band edges, any change in a larger supercell and any hydrogen-like estimate are taken from the first calculation, so those aren't checked. For a localised carrier only the closed shell at its structure was repeated, since its energy is taken from that.", "formation_energy_from_the_elements_in_mid_gap": {"VASP_eV": 1.74, "dft_eV": 1.74, "difference_as_percent": -0.2}, "search_by_charge": {"−1": "It found no state more than 0.05 eV lower."}}}, "HSE06": {"method": {"name": "HSE06 supercell at one k-point, with the atoms relaxed from where r²SCAN left them after a search in PBEsol, and corrected for its size", "program": "Our DFT code, after the semilocal runs in VASP 6.6.1, with our own scripts for the search, the relaxations and the size correction", "known_error": "As it's run here, 22 levels of single acceptors were 0.12 eV from measured ones on average, or 29% of their mean depth. It gave no value for 2 more, which may be the harder ones. The tests of the method as it's run here weren't blind: the calculation, and our rules for which values count, were refined after results on those cases had been seen, though nothing was fitted to them. It usually binds a localised hole less deeply than the study in r²SCAN does."}, "values": {"host_band_gap_eV": 2.15, "stable_charges": [0, -1], "further_charges_may_be_stable": true, "transition_levels": [{"charges": "0/-1", "above_valence_band_eV": 0.31, "below_conduction_band_eV": 1.84}]}}, "DD-RSH-CAM": {"method": {"name": "DD-RSH-CAM supercell at one k-point, with the atoms relaxed from where r²SCAN left them after a search in PBEsol, and corrected for its size", "program": "Our DFT code, after the semilocal runs in VASP 6.6.1, with our own scripts for the search, the relaxations and the size correction", "known_error": "As it's run here, 20 levels of single acceptors were 0.53 eV from measured ones on average, or 122% of their mean depth, and mostly too deep. We count that as a miss. It gave no value for 4 more, which may be the harder ones. The tests of the method as it's run here weren't blind: the calculation, and our rules for which values count, were refined after results on those cases had been seen, though nothing was fitted to them. Localised holes have come out over 1 eV too deep, which for Li in MgO is over 150% of the measured depth."}, "values": {"host_band_gap_eV": 2.26, "stable_charges": [0, -1], "further_charges_may_be_stable": true, "transition_levels": [{"charges": "0/-1", "above_valence_band_eV": 0.4, "below_conduction_band_eV": 1.86}], "capture_of_a_carrier": {"charge_before": 0, "captures": "electron", "zero_phonon_line_eV": 1.86, "relaxation_energy_eV": 0.28, "mean_phonon_energy_meV": 32, "huang_rhys_factor": 8.9, "classical_barrier_to_nonradiative_capture_eV": 2.19, "emission_peak_if_radiative_eV": 1.57, "emission_width_at_300_K_eV": 0.3}}}}, "formation_energy_from_the_elements_in_mid_gap": {"about": "The guest comes from its element at 0 K, and any atom that it replaces returns to its own, so no compound limits their chemical potentials. The Fermi level is in the middle of HSE06's gap, and each method has its own lowest charge there. The elements have r²SCAN's structures and magnetic orders in each method, but for weak moments and moves worth under 0.05 eV, and any change that r²SCAN found in a larger supercell is added in each. Unless it's noted otherwise, the r²SCAN and rev-vdW-DF2 values are VASP's, shifted by our DFT code's difference from it on single points in r²SCAN. The HSE06 value comes from the same code and supercells as its levels, with no dispersion forces. The rev-vdW-DF2 value comes from single points in VASP on r²SCAN's structures and spins, at each charge within 0.5 eV of the lowest in r²SCAN. HSE06's and rev-vdW-DF2's formation energies haven't been checked against measurements.", "r²SCAN": {"program": "VASP, shifted towards our DFT code", "charge": -1, "energy_eV": 1.74}, "HSE06": {"program": "our DFT code", "charge": -1, "energy_eV": 1.72, "by_charge_with_fermi_level_at_valence_band_top_eV": {"0": 2.48, "−1": 2.79}}, "rev-vdW-DF2": {"program": "VASP, shifted towards our DFT code", "charge": -1, "energy_eV": 1.48}, "agreement": {"on_the_sign": "they agree", "spread_eV": 0.26, "spread_as_percent_of_the_mean_size": 16}}, "explaining_quantities": {"about": "These are for the first supercell, and the charges that came out stable, except those whose energy is only an estimate. Each functional relaxes from the last one's structure, and stops once it's predicted to gain under 8 meV more (16 in r²SCAN, after its first step), so distances may be a few hundredths of an Å off its own minimum, or still the last one's. One k-point can split bonds that should be equal, by as much as 6% for a soft centre in a narrow gap, and so a splitting of that size doesn't show a real distortion. A guest's move off its site may be false too. Orbitals are Kohn–Sham ones at the supercell's one k-point, which misses the band edges, and count from that functional's own valence-band top with no correction for the cell's charge, so they aren't transition levels. The nearest atoms needn't all be bonded.", "host_band_edges_on_r²SCAN's_structure_with_the_mean_potentials_aligned": {"r²SCAN": {"valence_band_top_eV": 0.0, "conduction_band_bottom_eV": 1.87}, "HSE06": {"valence_band_top_eV": -0.21, "conduction_band_bottom_eV": 1.94}}, "host_static_permittivity_in_r²SCAN_principal_values": [11.2, 11.2, 11.2], "r²SCAN": {"moments_and_shares": "within VASP's atomic spheres", "nearest_atoms_of_the_replaced_atom_Å": {"Al": [2.47, 2.47, 2.47], "In": [2.61]}, "by_charge": {"0": {"is_settled": false, "nearest_atoms_Å": {"Al": [2.44, 2.44, 2.45], "In": [2.68]}, "guest_off_its_site_Å": 0.06, "largest_move_of_a_host_atom_Å": 0.07, "percent_of_the_trapped_carrier_on_the_guest": 23}, "-1": {"no_atom_moved_in_this_functional": true, "nearest_atoms_Å": {"Al": [2.41, 2.42, 2.42], "In": [2.53]}, "guest_off_its_site_Å": 0.03, "largest_move_of_a_host_atom_Å": 0.11, "the_cell's_moment_μB": 0, "highest_filled_orbital": {"eV": -0.04, "percent_on_the_guest": 19}, "lowest_empty_orbital": {"eV": 2.29, "percent_on_the_guest": 0}}}}, "HSE06": {"moments_and_shares": "Hirshfeld's and Voronoi's, in our DFT code", "nearest_atoms_of_the_replaced_atom_Å": {"Al": [2.47, 2.47, 2.47], "In": [2.6]}, "by_charge": {"0": {"nearest_atoms_Å": {"Al": [2.44, 2.44, 2.45], "In": [2.72]}, "guest_off_its_site_Å": 0.09, "largest_move_of_a_host_atom_Å": 0.07, "the_cell's_moment_μB": 1, "moment_on_the_guest_μB": 0.32, "highest_filled_orbital": {"eV": -0.3, "percent_on_the_guest": 18}, "lowest_empty_orbital": {"eV": 0.57, "percent_on_the_guest": 29}}, "-1": {"no_atom_moved_in_this_functional": true, "nearest_atoms_Å": {"Al": [2.42, 2.42, 2.42], "In": [2.52]}, "guest_off_its_site_Å": 0.03, "largest_move_of_a_host_atom_Å": 0.11, "the_cell's_moment_μB": 0, "highest_filled_orbital": {"eV": -0.09, "percent_on_the_guest": 23}, "lowest_empty_orbital": {"eV": 2.59, "percent_on_the_guest": 1}}}}, "DD-RSH-CAM": {"moments_and_shares": "Hirshfeld's and Voronoi's, in our DFT code", "nearest_atoms_of_the_replaced_atom_Å": {"Al": [2.47, 2.47, 2.47], "In": [2.61]}, "by_charge": {"0": {"nearest_atoms_Å": {"Al": [2.44, 2.44, 2.45], "In": [2.72]}, "guest_off_its_site_Å": 0.09, "largest_move_of_a_host_atom_Å": 0.07, "the_cell's_moment_μB": 1, "moment_on_the_guest_μB": 0.31, "highest_filled_orbital": {"eV": -0.29, "percent_on_the_guest": 19}, "lowest_empty_orbital": {"eV": 0.71, "percent_on_the_guest": 29}}, "-1": {"no_atom_moved_in_this_functional": true, "nearest_atoms_Å": {"Al": [2.41, 2.42, 2.42], "In": [2.53]}, "guest_off_its_site_Å": 0.03, "largest_move_of_a_host_atom_Å": 0.11, "the_cell's_moment_μB": 0, "highest_filled_orbital": {"eV": -0.06, "percent_on_the_guest": 24}, "lowest_empty_orbital": {"eV": 2.68, "percent_on_the_guest": 1}}}}}, "structure": {"host": {"relaxed_in": "r²SCAN", "relaxed_by": "our DFT code", "cell": {"a": 5.781}, "sites": [["In", "1a", 0, 0, 0], ["Al", "3c", 0, 0.5, 0.5], ["As", "4e", 0.2605, 0.2605, 0.2605]], "starting_structure": "an ordered model of a disordered alloy, made by putting other elements into a structure from the Materials Project or the Crystallography Open Database and relaxing it with the learned potential PET-OMat"}, "defect_in_r²SCAN": {"supercell_vectors_Å": [[-5.781, -5.781, 5.781], [-5.781, 5.781, 5.781], [-5.781, 0.0, -11.561]], "the_16_nearest_atoms_from_the_guest_by_charge_Å": {"0, not settled": [["Al", 1.33, -1.56, 1.33], ["Al", 1.32, 1.34, -1.56], ["Al", -1.59, 1.32, 1.31], ["In", -1.57, -1.53, -1.55], ["As", -0.06, 2.73, 2.71], ["As", 2.73, -0.03, 2.73], ["As", 2.73, 2.74, -0.06], ["As", 2.75, -3.06, -0.03], ["As", 2.75, -0.02, -3.06], ["As", -0.03, -3.06, 2.75], ["As", -0.04, 2.76, -3.06], ["As", -3.07, -0.02, 2.75], ["As", -3.08, 2.77, -0.03], ["As", -0.02, -3.02, -3.03], ["As", -3.05, -3.03, -0.01], ["As", -3.06, -0.01, -3.04]], "-1": [["Al", -1.5, 1.34, 1.34], ["Al", 1.33, -1.51, 1.34], ["Al", 1.34, 1.34, -1.5], ["In", -1.45, -1.46, -1.46], ["As", 2.75, -0.03, 2.76], ["As", -0.03, 2.77, 2.76], ["As", 2.76, 2.76, -0.03], ["As", -3.03, -0.01, 2.75], ["As", 2.75, -0.01, -3.03], ["As", -3.04, 2.76, -0.01], ["As", 2.75, -3.04, -0.01], ["As", -0.01, -3.04, 2.76], ["As", 0.0, 2.76, -3.04], ["As", -3.01, -3.02, -0.04], ["As", -3.02, -0.04, -3.03], ["As", -0.04, -3.03, -3.03]]}}}, "notes": {"on all the methods": ["Charges from +3 to −1 were calculated, in a supercell of 48 atoms whose images lie 10.0 Å apart. There, at one mean-value k-point, away from Γ, VASP relaxed 55 defect structures with PBEsol, and then, with r²SCAN, the best at each charge that the defect held. A relaxation stops, often at its first step in the second functional, once it is predicted to gain under 4 meV more in the first or 8 meV in the second (16 after its first step), and that gain is counted. One that runs out of steps may have up to 50 meV left. The size correction (after Kumagai and Oba) uses a static permittivity of 11.2. Of the structures in PBEsol, 28 began from random distortions, at charges of +1, 0 and −1. Where PBEsol left other forms near the best there, the lowest few were relaxed in r²SCAN too. Last, two in PBEsol began from the best structure of a nearby charge. That stage found no clearly lower state that is counted.", "Only the nearest neighbours are listed, so longer bonds may be left out.", "Every value leaves out spin–orbit coupling, which in r²SCAN narrows the host's gap by 0.10 eV (5%).", "The host was relaxed with its symmetry kept. On a coarser k-mesh that both codes took, VASP's gap with the supercell's PAW files differs from our DFT code's in HSE06 by +0.001 eV (+0.0%), and in DD-RSH-CAM by +0.015 eV (+0.7%).", "DD-RSH-CAM's share of exact exchange comes from the electronic permittivity in r²SCAN, and wasn't made self-consistent. Fitted to the screening in the random-phase approximation on r²SCAN's bands, its inverse range is 1.19 Å⁻¹.", "The search can still miss a lower structure. In 91 settled defects of a random sample, twelve further random starting structures at each charge that they held lowered the least energy at some Fermi level by over 0.1 eV in 11, in r²SCAN's first supercell. The median of those falls was 0.4 eV (17% of the gap), and the largest 1.9 eV. Counting unstable charges too, 27 of 424 states fell by over 0.1 eV. This record's values include no such further random structures.", "To scale any error here, 0.1 eV is 4.6% of this crystal's gap in HSE06. The tests and other runs of ours that the methods' notes cite mostly used earlier builds of the programs."], "on r²SCAN": ["Aligned by the mean electrostatic potential, HSE06's valence-band top lies 0.21 eV below r²SCAN's, and its conduction-band bottom 0.07 eV above r²SCAN's, whose gap is 1.87 eV with the supercell's settings. Unless it is said below, a deep level stays put while those edges move, so its depth changes by that edge's shift.", "With r²SCAN, VASP also ran the states that are stable or nearly so in a larger supercell, of 96 atoms whose images lie 14.2 Å apart, but at a charge of 0, a carrier that was held in the first cell didn't stay localised there by our test, which can be too strict. So they all keep the first cell's energies, of which that state's is less sure than usual. In the larger cell the trapped hole spread out. So it isn't settled that the hole traps itself, and its trapped structure may come from the first cell's small size.", "It isn't known whether the defect can turn positive.", "At a charge of −1, it has 3 Al at 2.42 Å and 1 In at 2.53 Å, where As had 3 Al at 2.47 Å and 1 In at 2.61 Å. At a charge of 0 the defect has the localised hole. 23% of its orbital is on one Si, with 22% on one In and 7% on one As nearby. The Si's 3 bonds to Al, of 2.42 Å, lengthen by 0.03 Å, and its bond to In, of 2.53 Å, lengthens by 0.16 Å.", "These energies put the crystal 11 meV per atom above its competing phases of other formulas, which is within the functional's error, so it is taken as level with them, which narrows the chemical potentials' range or fixes them.", "The following capture's numbers are only for information, and aren't settled, since the energy of one of its two charges isn't. At a charge of 0 the defect can capture an electron from the conduction-band bottom, which frees 1.77 eV. The atoms then move, by 1.9 amu^½ Å in mass-weighted distance, and give 0.22 eV to phonons, so the emission peaks at 1.55 eV. Of that relaxation, 0.04 eV is the correction for the cell's size, mostly for the ions' polarisation beyond it. The motion and its forces are only those within the cell. By the forces that set off that motion, the phonons' mean energy is 32 meV, and so the Huang–Rhys factor is 6.9. That makes the band 0.20 eV wide at half its height in the cold, and 0.27 eV at 300 K. The two states' parabolas cross 2.7 eV up, which is the classical barrier to capture without light. Any error in HSE06's gap passes into these energies.", "At a charge of 0 the hole was trapped only in the first supercell, so it may be shallow, and that charge's energy and levels aren't settled.", "These numbers aren't settled, and are only for information. With the Fermi level at the valence-band top, the formation energy came out at 1.66 eV at a charge of 0. A localised carrier's energy is from an orbital of the distorted cell without it, and moves with its band edge from r²SCAN to HSE06. Counted from the valence-band top, the runs put the level (0/−1) at 0.38 eV.", "With the Fermi level at the valence-band top, the formation energy is 2.86 eV at a charge of +3. By these runs that charge is never stable, and in a larger cell the defect may not keep it.", "With the Fermi level less than 0.11 eV below the conduction-band bottom its energy is below zero, so it would form until it had pushed the Fermi level back.", "At a charge of +2 and +1, where it isn't stable, the last carriers may be the band's own, which only so small a cell holds near the defect.", "The chemical potentials rest on energies at 0 K in r²SCAN, by our DFT code, of the elements, the host and any competing phases, each relaxed within its symmetry and searched for lower magnetic states in small cells. Those phases were picked from lists of known and predicted crystals by earlier calculations and learned potentials' estimates, so one may have been missed. Unmeasured cells that seem to be only the host with a little of the guest weren't counted."], "on HSE06": ["Our DFT code then relaxed the perfect cell and six of the defect's structures in HSE06, on the same lattice. The perfect cell's atoms moved by up to 0.01 Å, which gained 0.00 eV, and the defect's structures were given the same moves beforehand. The valence-band top and the gap of 2.15 eV are HSE06's by our DFT code for the crystal's own cell, whose atoms were relaxed likewise, but on a k-mesh and with its symmetry kept. That hardly changed the gap.", "At each structure's end our DFT code searched for a lower electronic state, with the net spin free. The atoms were held in that search, so it can miss a state that is lower only once they have moved. For the states that count it found none more than 0.03 eV lower.", "With r²SCAN, VASP also ran the states that are stable or nearly so in a larger supercell, of 96 atoms whose images lie 14.2 Å apart, but at a charge of 0, a carrier that was held in the first cell didn't stay localised there by our test, which can be too strict. So they all keep the first cell's energies, of which that state's is less sure than usual.", "No positive state was found to be stable in the gap (but no starting structure put a second hole into the first one's distortion).", "Counting from the valence-band top, the study from r²SCAN's energies, in the same gap, has (0/−1) at 0.38 eV. That study's energy at a charge of 0 isn't plain r²SCAN's, whose self-interaction tends to spread a carrier. The trapped hole's energy is taken from its orbital, as calculated in the same structure without that carrier. Not all of that study's levels are settled.", "At a charge of −1, it has 3 Al at 2.42 Å and 1 In at 2.52 Å, where As had 3 Al at 2.47 Å and 1 In at 2.60 Å. At a charge of 0, with one unpaired electron and 50% of the atoms' spin on one Si and one In, it has 3 Al at 2.45 Å and 1 In at 2.72 Å, where As had 3 Al at 2.47 Å and 1 In at 2.60 Å.", "The defect's own relaxation in HSE06 gained 0.02 eV at +3, 0.04 eV at +2, 0.03 eV at +1, 0.01 eV at 0 and 0.00 eV at −1. With self-interaction taken out, the study in r²SCAN traps a hole 0.38 eV from the valence-band top, at a charge of 0. Methods can differ by half an eV or more on such a carrier, even on one structure.", "Of that relaxation, 0.04 eV is the correction for the cell's size, mostly for the ions' polarisation beyond it. The motion and its forces are only those within the cell. By the forces that set off that motion, the phonons' mean energy is 32 meV, and so the Huang–Rhys factor is 9.3. That makes the band 0.23 eV wide at half its height in the cold, and 0.31 eV at 300 K. The two states' parabolas cross 2.0 eV up, which is the classical barrier to capture without light. Any error in HSE06's gap passes into these energies. Stiff modes rule the phonons' mean energy, so the Huang–Rhys factor is a lower bound. This hybrid's light, as it's calculated here, wasn't checked against measurement. In r²SCAN a carrier at a charge of 0 didn't stay localised in the larger supercell. The hybrid wasn't run there, so the first cell's small size may be what holds its own, and this capture's numbers are less sure."], "on DD-RSH-CAM": ["Our DFT code then relaxed the perfect cell and six of the defect's structures in DD-RSH-CAM, on the same lattice. The perfect cell's atoms hardly moved. The valence-band top and the gap of 2.26 eV are DD-RSH-CAM's by our DFT code for the crystal's own cell, whose atoms were relaxed likewise, but on a k-mesh and with its symmetry kept. That hardly changed the gap. DD-RSH-CAM's share of exact exchange falls from 100% at short range to 11% at long range, which is the inverse of the crystal's electronic permittivity, and is half way between at 0.4 Å.", "At each structure's end our DFT code searched for a lower electronic state, with the net spin free. The atoms were held in that search, so it can miss a state that is lower only once they have moved. For the states that count it found none more than 0.03 eV lower.", "With r²SCAN, VASP also ran the states that are stable or nearly so in a larger supercell, of 96 atoms whose images lie 14.2 Å apart, but at a charge of 0, a carrier that was held in the first cell didn't stay localised there by our test, which can be too strict. So they all keep the first cell's energies, of which that state's is less sure than usual.", "As the Fermi level rises through the gap, the defect's charge goes from 0 to −1. (0/−1) lies 0.40 eV above the valence-band top and 1.86 eV below the conduction-band bottom. No positive state was found to be stable in the gap (but no starting structure put a second hole into the first one's distortion).", "Counting from the valence-band top, the study from r²SCAN's energies, in HSE06's gap of 2.2 eV, has (0/−1) at 0.38 eV. That puts (0/−1) 1.77 eV below HSE06's conduction-band bottom. That study's energy at a charge of 0 isn't plain r²SCAN's, whose self-interaction tends to spread a carrier. The trapped hole's energy is taken from its orbital, as calculated in the same structure without that carrier. Not all of that study's levels are settled.", "At a charge of −1, it has 3 Al at 2.42 Å and 1 In at 2.53 Å, where As had 3 Al at 2.47 Å and 1 In at 2.61 Å. At a charge of 0, with one unpaired electron and 49% of the atoms' spin on one Si and one In, it has 3 Al at 2.45 Å and 1 In at 2.72 Å, where As had 3 Al at 2.47 Å and 1 In at 2.61 Å.", "The defect's own relaxation in DD-RSH-CAM gained 0.01 eV at +3, 0.03 eV at +2, 0.02 eV at +1, 0.01 eV at 0 and 0.00 eV at −1. With self-interaction taken out, the study in r²SCAN traps a hole 0.38 eV from the valence-band top, at a charge of 0. Methods can differ by half an eV or more on such a carrier, even on one structure.", "At a charge of 0 the defect can capture an electron from the conduction-band bottom, which frees 1.86 eV. The atoms then move, by 2.1 amu^½ Å in mass-weighted distance, and give 0.28 eV to phonons, so the emission peaks at 1.57 eV. Of that relaxation, 0.04 eV is the correction for the cell's size, mostly for the ions' polarisation beyond it. The motion and its forces are only those within the cell. By the forces that set off that motion, the phonons' mean energy is 32 meV, and so the Huang–Rhys factor is 8.9. That makes the band 0.22 eV wide at half its height in the cold, and 0.30 eV at 300 K. The two states' parabolas cross 2.2 eV up, which is the classical barrier to capture without light. Any error in DD-RSH-CAM's gap passes into these energies. Stiff modes rule the phonons' mean energy, so the Huang–Rhys factor is a lower bound. This hybrid's light, as it's calculated here, wasn't checked against measurement. In r²SCAN a carrier at a charge of 0 didn't stay localised in the larger supercell. The hybrid wasn't run there, so the first cell's small size may be what holds its own, and this capture's numbers are less sure."]}, "run_times": ["HSE06 single point, with a search for lower states, in our DFT code, 2 runs (48 atoms): 95 to 124 s each on 8 vCPUs (AMD EPYC, Intel Xeon).", "HSE06 relaxation, with a search for lower states, in our DFT code, 7 runs (48 atoms): 80 to 1,198 s each on 8 vCPUs (AMD EPYC, Intel Xeon).", "HSE06 band edges of the host in our DFT code, 2 runs (8 atoms): 7 to 12 s each on 16 vCPUs (AMD EPYC).", "HSE06 relaxation of the host's own cell in our DFT code (8 atoms): 13 s on 8 vCPUs (AMD EPYC).", "DD-RSH-CAM single point, with a search for lower states, in our DFT code, 2 runs (48 atoms): 64 to 121 s each on 8 vCPUs (AMD EPYC).", "DD-RSH-CAM relaxation, with a search for lower states, in our DFT code, 7 runs (48 atoms): 56 to 1,239 s each on 8 vCPUs (AMD EPYC).", "DD-RSH-CAM band edges of the host in our DFT code, 2 runs (8 atoms): 8 to 15 s each on 16 vCPUs (AMD EPYC).", "DD-RSH-CAM relaxation of the host's own cell in our DFT code (8 atoms): 19 s on 8 vCPUs (AMD EPYC).", "HSE06 single point of a reference in our DFT code, 2 runs (2 atoms): 7 to 28 s each on 8 vCPUs (AMD EPYC).", "r²SCAN single point, with a search for lower states, in our DFT code, 3 runs (48 atoms): 37 to 65 s each on 8 vCPUs (AMD EPYC, Intel Xeon).", "r²SCAN single point of a reference in our DFT code, 2 runs (2 atoms): 2 to 5 s each on 8 vCPUs (AMD EPYC)."]}